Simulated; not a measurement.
{"formula": "CaF2", "space_group": "Fm-3m", "property": "a dopant's or impurity's charge states, levels and formation energy", "of": {"defect": "Ag on Ca's site"}, "series": ["Guests on Ca's site in CaF2 (Fm-3m)", "Ag on Ca's site in different crystals"], "results": {"r²SCAN": {"method": {"name": "r²SCAN supercell at one k-point, searched from several starting structures in PBEsol, corrected for its size, and set against HSE06's band edges", "program": "VASP 6.6.1 for the supercells and the alignment of the band edges, and our DFT code for the host's permittivities, gap in HSE06 and competing phases, with our own scripts for the search, the relaxations and the size correction", "known_error": "As it's run here, against 33 measured levels of 4d and 5d metals on a site (21 in Si or Ge), this method was 0.18 eV off on average, or 14% of the gap (35% at worst), and mostly too high, where guessing mid-gap is 26% off. Any that it didn't find in the gap (5) count as at its edge. That passed our mark. As it's run here, 23 levels of single acceptors were 0.20 eV from measured ones on average, or 48% of their mean depth, and mostly too deep. It gave no value for 1 more, which may be the harder ones. The tests of the method as it's run here weren't blind: the calculation, and our rules for which values count, were refined after results on those cases had been seen, though nothing was fitted to them. With earlier builds and no larger supercell, a blind test missed our pass mark on 15 acceptors, whose depths were 0.20 eV from measured ones on average (75% of the mean depth), and mostly too large. Formation energies were checked only for 8 interstitial 3d metals in Si, and were 0.43 eV (16%) from measured ones on average, and mostly too low.", "formation_energies": "They are VASP's, and aren't shifted to our DFT code's, since no repeat in that code gave one. Only one of the host's elements is set by our DFT code's formation energy of the host. VASP's PAW files here are lighter, and on 247 binary compounds such files' formation energies differed from our DFT code's by 2% on average, but by up to 0.6 eV an ion in oxides."}, "values": {"stable_charges": null, "transition_levels": null, "formation_energy_with_fermi_level_at_valence_band_top_eV": null, "formation_energy_with_fermi_level_in_mid_gap_eV": null}}, "HSE06": {"method": {"name": "HSE06 supercell at one k-point, with the atoms relaxed from where r²SCAN left them after a search in PBEsol, and corrected for its size", "program": "Our DFT code, after the semilocal runs in VASP 6.6.1, with our own scripts for the search, the relaxations and the size correction", "known_error": "As it's run here, against 33 measured levels of 4d and 5d metals on a site (21 in Si or Ge), this method was 0.12 eV off on average, or 10% of the gap (32% at worst), and mostly too high, where guessing mid-gap is 26% off. Any that it didn't find in the gap (6) count as at its edge. That passed our mark. As it's run here, 22 levels of single acceptors were 0.12 eV from measured ones on average, or 29% of their mean depth. It gave no value for 2 more, which may be the harder ones. The tests of the method as it's run here weren't blind: the calculation, and our rules for which values count, were refined after results on those cases had been seen, though nothing was fitted to them."}, "values": {"stable_charges": null, "transition_levels": null}}, "DD-RSH-CAM": {"method": {"name": "DD-RSH-CAM supercell at one k-point, with the atoms relaxed from where r²SCAN left them after a search in PBEsol, and corrected for its size", "program": "Our DFT code, after the semilocal runs in VASP 6.6.1, with our own scripts for the search, the relaxations and the size correction", "known_error": "As it's run here, against 31 measured levels of 4d and 5d metals on a site (21 in Si or Ge), this method was 0.17 eV off on average, or 13% of the gap (32% at worst), and mostly too high, where guessing mid-gap is 25% off. Any that it didn't find in the gap (6) count as at its edge. That passed our mark. It gave no value for 2 more. As it's run here, 20 levels of single acceptors were 0.53 eV from measured ones on average, or 122% of their mean depth, and mostly too deep. We count that as a miss. It gave no value for 4 more, which may be the harder ones. The tests of the method as it's run here weren't blind: the calculation, and our rules for which values count, were refined after results on those cases had been seen, though nothing was fitted to them."}, "values": {"stable_charges": null, "transition_levels": null}}}, "explaining_quantities": {"about": "These are for the first supercell, and the charges that came out stable, except those whose energy is only an estimate. Each functional relaxes from the last one's structure, and stops once it's predicted to gain under 8 meV more (16 in r²SCAN, after its first step), so distances may be a few hundredths of an Å off its own minimum, or still the last one's. One k-point can split bonds that should be equal, by as much as 6% for a soft centre in a narrow gap, and so a splitting of that size doesn't show a real distortion. A guest's move off its site may be false too. Orbitals are Kohn–Sham ones at the supercell's one k-point, which misses the band edges, and count from that functional's own valence-band top with no correction for the cell's charge, so they aren't transition levels. The nearest atoms needn't all be bonded.", "host_band_edges_on_r²SCAN's_structure_with_the_mean_potentials_aligned": {"r²SCAN": {"valence_band_top_eV": 0.0, "conduction_band_bottom_eV": 8.04}, "HSE06": {"valence_band_top_eV": -1.04, "conduction_band_bottom_eV": 8.41}}, "r²SCAN": {"moments_and_shares": "within VASP's atomic spheres", "nearest_atoms_of_the_replaced_atom_Å": {"F": [2.35, 2.35, 2.35, 2.35, 2.35, 2.35, 2.35, 2.35]}, "by_charge": {"+2": {"is_settled": false, "no_atom_moved_in_this_functional": true, "nearest_atoms_Å": {"F": [2.2, 2.2, 2.2, 2.2, 2.2, 2.2, 2.21, 2.21]}, "guest_off_its_site_Å": 0.0, "largest_move_of_a_host_atom_Å": 0.16, "the_cell's_moment_μB": 3, "moment_on_the_guest_μB": 1.03, "highest_filled_orbital": {"eV": -0.16, "percent_on_the_guest": 0}, "lowest_empty_orbital": {"eV": 0.54, "percent_on_the_guest": 39}}, "+1": {"is_settled": false, "nearest_atoms_Å": {"F": [2.15, 2.15, 2.15, 2.16, 2.16, 2.16, 2.55, 2.57]}, "guest_off_its_site_Å": 0.0, "largest_move_of_a_host_atom_Å": 0.23, "moment_on_the_guest_μB": 0.94, "highest_filled_orbital": {"eV": 0.23, "percent_on_the_guest": 21}, "lowest_empty_orbital": {"eV": 1.2}}, "0": {"is_settled": false, "nearest_atoms_Å": {"F": [2.19, 2.19, 2.19, 2.19, 2.52, 2.52, 2.53, 2.53]}, "guest_off_its_site_Å": 0.0, "largest_move_of_a_host_atom_Å": 0.18, "the_cell's_moment_μB": 1, "moment_on_the_guest_μB": 0.63, "highest_filled_orbital": {"eV": 1.24, "percent_on_the_guest": 63}, "lowest_empty_orbital": {"eV": 2.14, "percent_on_the_guest": 67}}, "-1": {"is_settled": false, "no_atom_moved_in_this_functional": true, "nearest_atoms_Å": {"F": [2.51, 2.51, 2.51, 2.51, 2.51, 2.51, 2.51, 2.51]}, "guest_off_its_site_Å": 0.0, "largest_move_of_a_host_atom_Å": 0.16, "the_cell's_moment_μB": 0, "highest_filled_orbital": {"eV": 2.73, "percent_on_the_guest": 87}, "lowest_empty_orbital": {"eV": 7.82, "percent_on_the_guest": 56}}, "-3": {"is_settled": false, "nearest_atoms_Å": {"F": [2.76, 2.79, 2.8, 2.95, 2.97, 2.98, 3.35], "Ca": [3.04, 3.05, 3.06]}, "guest_off_its_site_Å": 0.99, "largest_move_of_a_host_atom_Å": 1.98, "the_cell's_moment_μB": 0, "highest_filled_orbital": {"eV": 5.35, "percent_on_the_guest": 63}, "lowest_empty_orbital": {"eV": 8.54, "percent_on_the_guest": 17}}}}, "HSE06": {"moments_and_shares": "Hirshfeld's and Voronoi's, in our DFT code", "nearest_atoms_of_the_replaced_atom_Å": {"F": [2.35, 2.35, 2.35, 2.35, 2.35, 2.35, 2.35, 2.35]}, "by_charge": {"+2": {"is_settled": false, "nearest_atoms_Å": {"F": [2.17, 2.17, 2.17, 2.17, 2.17, 2.17, 2.17, 2.17]}, "guest_off_its_site_Å": 0.0, "largest_move_of_a_host_atom_Å": 0.19, "the_cell's_moment_μB": 3, "moment_on_the_guest_μB": 1.13, "highest_filled_orbital": {"eV": 0.0, "percent_on_the_guest": 1}, "lowest_empty_orbital": {"percent_on_the_guest": 38}}, "+1": {"is_settled": false, "nearest_atoms_Å": {"F": [2.12, 2.12, 2.12, 2.13, 2.13, 2.13, 2.59, 2.6]}, "guest_off_its_site_Å": 0.0, "largest_move_of_a_host_atom_Å": 0.26, "moment_on_the_guest_μB": 1.02, "highest_filled_orbital": {"eV": 0.16, "percent_on_the_guest": 13}, "lowest_empty_orbital": {"eV": 2.9}}, "0": {"is_settled": false, "nearest_atoms_Å": {"F": [2.18, 2.18, 2.19, 2.19, 2.53, 2.53, 2.54, 2.54]}, "guest_off_its_site_Å": 0.0, "largest_move_of_a_host_atom_Å": 0.19, "the_cell's_moment_μB": 1, "moment_on_the_guest_μB": 0.68, "highest_filled_orbital": {"eV": 1.0, "percent_on_the_guest": 48}, "lowest_empty_orbital": {"eV": 3.88, "percent_on_the_guest": 67}}, "-1": {"is_settled": false, "no_atom_moved_in_this_functional": true, "nearest_atoms_Å": {"F": [2.51, 2.51, 2.51, 2.51, 2.51, 2.51, 2.51, 2.51]}, "guest_off_its_site_Å": 0.0, "largest_move_of_a_host_atom_Å": 0.16, "the_cell's_moment_μB": 0, "highest_filled_orbital": {"eV": 2.58, "percent_on_the_guest": 81}, "lowest_empty_orbital": {"eV": 9.34, "percent_on_the_guest": 27}}, "-3": {"is_settled": false, "nearest_atoms_Å": {"F": [2.77, 2.8, 2.81, 2.97, 2.99, 3.0, 3.34], "Ca": [3.04, 3.05, 3.06]}, "guest_off_its_site_Å": 0.99, "largest_move_of_a_host_atom_Å": 1.98, "the_cell's_moment_μB": 0, "highest_filled_orbital": {"eV": 6.1, "percent_on_the_guest": 51}, "lowest_empty_orbital": {"eV": 9.87, "percent_on_the_guest": 17}}}}, "DD-RSH-CAM": {"moments_and_shares": "Hirshfeld's and Voronoi's, in our DFT code", "nearest_atoms_of_the_replaced_atom_Å": {"F": [2.35, 2.35, 2.35, 2.35, 2.35, 2.35, 2.35, 2.35]}, "by_charge": {"+3": {"is_settled": false, "nearest_atoms_Å": {"F": [1.84, 1.84, 2.85, 2.85]}, "guest_off_its_site_Å": 0.0, "largest_move_of_a_host_atom_Å": 0.65, "the_cell's_moment_μB": 0, "highest_filled_orbital": {"eV": 0.03, "percent_on_the_guest": 0}, "lowest_empty_orbital": {"eV": 5.68, "percent_on_the_guest": 44}}, "+2": {"is_settled": false, "nearest_atoms_Å": {"F": [2.11, 2.11, 2.11, 2.11, 2.11, 2.11, 2.11, 2.11]}, "guest_off_its_site_Å": 0.0, "largest_move_of_a_host_atom_Å": 0.25, "the_cell's_moment_μB": 3, "moment_on_the_guest_μB": 1.31, "highest_filled_orbital": {"eV": 1.24, "percent_on_the_guest": 1}, "lowest_empty_orbital": {"eV": 6.21, "percent_on_the_guest": 45}}, "+1": {"is_settled": false, "nearest_atoms_Å": {"F": [2.07, 2.07, 2.08, 2.08, 2.08, 2.08, 2.67, 2.68]}, "guest_off_its_site_Å": 0.0, "largest_move_of_a_host_atom_Å": 0.34, "moment_on_the_guest_μB": 1.22, "highest_filled_orbital": {"eV": 0.15, "percent_on_the_guest": 1}, "lowest_empty_orbital": {"eV": 7.56, "percent_on_the_guest": 62}}, "0": {"is_settled": false, "nearest_atoms_Å": {"F": [2.16, 2.16, 2.16, 2.16, 2.52, 2.52, 2.53, 2.53]}, "guest_off_its_site_Å": 0.0, "the_cell's_moment_μB": 1, "moment_on_the_guest_μB": 0.8, "highest_filled_orbital": {"eV": 0.98, "percent_on_the_guest": 41}, "lowest_empty_orbital": {"eV": 9.07, "percent_on_the_guest": 77}}, "-1": {"is_settled": false, "nearest_atoms_Å": {"F": [2.53, 2.53, 2.53, 2.53, 2.53, 2.53, 2.53, 2.53]}, "guest_off_its_site_Å": 0.0, "largest_move_of_a_host_atom_Å": 0.17, "the_cell's_moment_μB": 0, "highest_filled_orbital": {"eV": 2.53, "percent_on_the_guest": 80}, "lowest_empty_orbital": {"eV": 13.29, "percent_on_the_guest": 25}}, "-3": {"is_settled": false, "nearest_atoms_Å": {"F": [2.81, 2.84, 2.85, 2.98, 3.01, 3.02, 3.39, 3.49], "Ca": [3.13, 3.13, 3.14]}, "guest_off_its_site_Å": 0.9, "largest_move_of_a_host_atom_Å": 1.94, "the_cell's_moment_μB": 0, "highest_filled_orbital": {"eV": 7.96}, "lowest_empty_orbital": {"eV": 13.7, "percent_on_the_guest": 18}}, "-4": {"is_settled": false, "nearest_atoms_Å": {"F": [2.96, 2.99, 3.02, 3.04, 3.39, 3.42, 3.45], "Ca": [2.98, 3.33, 3.35, 3.37, 3.41]}, "guest_off_its_site_Å": 0.95, "largest_move_of_a_host_atom_Å": 1.89, "the_cell's_moment_μB": 1, "moment_on_the_guest_μB": 0.23, "highest_filled_orbital": {"eV": 9.79, "percent_on_the_guest": 27}, "lowest_empty_orbital": {"eV": 13.28, "percent_on_the_guest": 23}}}}}, "structure": {"host": {"relaxed_in": "r²SCAN", "relaxed_by": "our DFT code", "cell": {"a": 5.438}, "sites": [["Ca", "4a", 0, 0, 0], ["F", "8c", 0.25, 0.25, 0.25]], "starting_structure": "a measured one from the Crystallography Open Database"}, "defect_in_r²SCAN": {"supercell_vectors_Å": [[-2.719, 5.438, 8.157], [8.157, 5.438, 2.719], [-8.157, 5.438, -2.719]], "the_16_nearest_atoms_from_the_guest_by_charge_Å": {"+2, not settled": [["F", 1.27, 1.27, 1.26], ["F", -1.27, -1.27, -1.26], ["F", 1.27, -1.27, -1.27], ["F", -1.27, 1.27, 1.27], ["F", -1.27, 1.28, -1.27], ["F", 1.27, -1.28, 1.27], ["F", 1.27, 1.28, -1.27], ["F", -1.27, -1.28, 1.27], ["Ca", -2.75, -2.77, 0.02], ["Ca", -0.02, 2.77, -2.75], ["Ca", 2.75, 2.77, -0.02], ["Ca", -2.75, 2.77, 0.02], ["Ca", 0.02, 2.77, 2.75], ["Ca", 2.77, 0.0, -2.75], ["Ca", 0.02, -2.77, 2.75], ["Ca", -0.02, -2.77, -2.75]], "+1, not settled": [["F", 1.28, -1.16, -1.28], ["F", -1.17, 1.28, -1.27], ["F", 1.28, 1.28, 1.17], ["F", -1.28, 1.17, 1.28], ["F", 1.18, -1.29, 1.27], ["F", -1.27, -1.29, -1.18], ["F", -1.47, -1.49, 1.46], ["F", 1.48, 1.5, -1.48], ["Ca", -2.72, 2.72, 0.01], ["Ca", 2.72, 0.0, 2.73], ["Ca", -2.72, 0.0, -2.74], ["Ca", 2.73, -2.72, -0.01], ["Ca", 0.01, 2.74, 2.73], ["Ca", -0.01, -2.74, -2.73], ["Ca", -0.03, -2.75, 2.72], ["Ca", -2.75, -0.05, 2.73]], "0, not settled": [["F", 1.32, -1.23, -1.25], ["F", -1.32, 1.23, 1.25], ["F", 1.32, 1.23, 1.24], ["F", -1.32, -1.23, -1.24], ["F", -1.43, 1.47, -1.46], ["F", 1.43, -1.47, 1.46], ["F", 1.44, 1.48, -1.46], ["F", -1.44, -1.48, 1.46], ["Ca", 0.0, 2.69, 2.71], ["Ca", 0.0, -2.69, -2.71], ["Ca", -2.72, 2.71, -0.02], ["Ca", 2.72, -2.71, 0.02], ["Ca", 2.72, -0.03, 2.72], ["Ca", 2.72, 0.03, -2.72], ["Ca", -2.72, 0.03, -2.72], ["Ca", -2.72, -0.03, 2.72]], "-1, not settled": [["F", 1.45, 1.44, 1.45], ["F", -1.45, -1.44, 1.45], ["F", -1.45, 1.44, -1.45], ["F", 1.45, -1.44, 1.45], ["F", -1.45, 1.44, 1.45], ["F", 1.45, -1.44, -1.45], ["F", -1.45, -1.44, -1.45], ["F", 1.45, 1.44, -1.45], ["Ca", -0.01, 2.7, 2.71], ["Ca", -2.71, 2.7, -0.01], ["Ca", -2.71, -2.7, -0.01], ["Ca", -0.01, -2.7, 2.71], ["Ca", 2.71, 2.7, 0.01], ["Ca", 0.01, 2.7, -2.71], ["Ca", 0.01, -2.7, -2.71], ["Ca", 2.71, -2.7, 0.01]], "-3, not settled": [["F", -1.14, -2.24, -1.13], ["F", -1.15, 1.14, 2.27], ["F", 2.29, 1.15, -1.13], ["F", 2.01, -1.98, -0.87], ["F", -0.91, -1.98, 2.02], ["F", 2.0, 0.89, 2.02], ["Ca", 0.45, 2.1, -2.15], ["Ca", -2.13, 2.14, 0.43], ["Ca", -2.17, -0.44, -2.11], ["F", -1.94, 1.91, -1.95], ["F", 2.01, -2.03, 2.05], ["F", -0.67, 3.61, -0.75], ["F", -0.76, 0.69, -3.69], ["F", -3.71, 0.77, -0.68], ["Ca", 3.24, -0.56, -2.15], ["Ca", 0.57, -3.26, -2.14]]}}}, "notes": {"on all the methods": ["Charges from +3 to −5 were calculated, in a supercell of 60 atoms whose images lie 10.2 Å apart. There, at one mean-value k-point, away from Γ, VASP relaxed 37 defect structures with PBEsol, and then, with r²SCAN, the best at each charge that the defect held. A relaxation stops, often at its first step in the second functional, once it is predicted to gain under 4 meV more in the first or 8 meV in the second (16 after its first step), and that gain is counted. One that runs out of steps may have up to 50 meV left. The size correction (after Kumagai and Oba) uses a static permittivity of 7.2.", "Only the nearest neighbours are listed, so longer bonds may be left out.", "Every value leaves out spin–orbit coupling, which in r²SCAN hardly changes the host's gap.", "The host was relaxed with its symmetry kept. On a coarser k-mesh that both codes took, VASP's gap with the supercell's PAW files differs from our DFT code's in HSE06 by −0.006 eV (−0.1%), and in DD-RSH-CAM by −0.030 eV (−0.2%).", "DD-RSH-CAM's share of exact exchange comes from the electronic permittivity in r²SCAN, and wasn't made self-consistent. Fitted to the screening in the random-phase approximation on r²SCAN's bands, its inverse range is 1.51 Å⁻¹.", "The search can miss a lower structure. In the quickest 59 settled defects of a random sample, twelve further random starting structures at each charge that they held lowered the least energy at some Fermi level by over 0.1 eV in 8, in r²SCAN's first supercell, and by up to 1.3 eV (26% of that gap). This record's search had no such random structures.", "To scale any error here, 0.1 eV is 1.1% of this crystal's gap in HSE06. The tests and other runs of ours that the methods' notes cite mostly used earlier builds of the programs."], "on r²SCAN": ["The band edges are HSE06's, by our DFT code, 9.4 eV apart, with the top placed by VASP. Aligned by the mean electrostatic potential, HSE06's valence-band top lies 1.04 eV below r²SCAN's, and its conduction-band bottom 0.37 eV above r²SCAN's, whose gap is 8.04 eV with the supercell's settings. Unless it is said below, a deep level stays put while those edges move, so its depth changes by that edge's shift.", "The defect's levels aren't settled, since at a charge of +1 a run didn't finish or didn't settle.", "The study goes on without counting those runs of the defect, so none of the numbers below is settled. As the Fermi level rises through the gap, the defect's charge goes from +2 to +1, then 0, then −1, then −3. (+2/+1) lies 0.74 eV above the valence-band top and 8.71 eV below the conduction-band bottom. (+1/0) lies 1.88 eV above the valence-band top and 7.56 eV below the conduction-band bottom. (0/−1) lies 3.54 eV above the valence-band top and 5.90 eV below the conduction-band bottom. (−1/−3) lies 8.51 eV above the valence-band top and 0.93 eV below the conduction-band bottom. It takes more than one electron at once (negative U), and there the charge −2 lies 0.68 eV higher.", "At a charge of −1, it has 8 F at 2.51 Å, where Ca had 8 F at 2.35 Å. At a charge of 0, with one unpaired electron and 63% of the atoms' spin on one Ag, it has 8 F at 2.19 to 2.53 Å, where Ca had 8 F at 2.35 Å. At a charge of +1, with two unpaired electrons and 48% of the atoms' spin on one Ag, it has 8 F at 2.15 to 2.57 Å, where Ca had 8 F at 2.35 Å. At a charge of −3, it has 7 F at 2.76 to 3.35 Å and 3 Ca at 3.05 Å, where Ca had 8 F at 2.35 Å (of which 1 F is now 3.51 Å away), and lies 1.0 Å off the site, and one F atom has moved 2.0 Å away from the defect's site. At a charge of +2, with three unpaired electrons and 35% of the atoms' spin on one Ag, it has 8 F at 2.20 Å, where Ca had 8 F at 2.35 Å.", "Formation energy, not settled: −0.56 eV with the Fermi level in mid-gap (−2.00 eV at the valence-band top and −7.14 eV at the conduction-band bottom), under the conditions of growth that favour the defect most, with chemical potentials, counted from the elements at 0 K, of −1.90 eV for Ag and −10.54 eV for Ca, in equilibrium with solid CaAgF₄ (structure by analogy). Where the energy is below zero, the defect would form until it had moved the Fermi level.", "At a charge of 0 the defect can capture an electron from the conduction-band bottom, which frees 5.90 eV. Its luminescence isn't settled, since its levels aren't, so these numbers are only for information. The atoms then move, by 3.3 amu^½ Å in mass-weighted distance, and give 2.04 eV to phonons, so the emission peaks at 3.86 eV. Of that relaxation, 0.69 eV is the correction for the cell's size, mostly for the ions' polarisation beyond it. The motion and its forces are only those within the cell. By the forces that set off that motion, the phonons' mean energy is 47 meV, and so the Huang–Rhys factor is 43. That makes the band 0.73 eV wide at half its height in the cold, and 0.86 eV at 300 K. The two states' parabolas cross 1.8 eV up, which is the classical barrier to capture without light. Any error in HSE06's gap passes into these energies.", "At a charge of +1 and −5 at least one starting structure didn't settle, or moved atoms too far out for this cell, and is left out. Where Ag has a partly filled d or f shell, its levels are less sure, since r²SCAN misplaces such a shell.", "The chemical potentials rest on energies at 0 K in r²SCAN, by our DFT code, of the elements, the host and any competing phases, each relaxed within its symmetry and searched for lower magnetic states in small cells. Those phases were picked from lists of known and predicted crystals by earlier calculations and learned potentials' estimates, so one may have been missed. Unmeasured cells that seem to be only the host with a little of the guest weren't counted.", "The formation energy depends only on the difference between the two chemical potentials, and other pairs may give the same.", "The potentials depend on a compound of which our lists have no measured structure. If it isn't really so stable, the defect would usually cost less."], "on HSE06": ["The defect's levels aren't settled, since at a charge of +1 a run didn't finish or didn't settle. The study goes on without counting those runs of the defect, so none of the numbers below is settled.", "Our DFT code then relaxed the perfect cell and ten of the defect's structures in HSE06, on the same lattice. The perfect cell's atoms hardly moved. The valence-band top is the perfect cell's highest level, moved by HSE06's step from its k-point to the true top, and the gap of 9.4 eV is HSE06's by our DFT code.", "At each structure's end our DFT code searched for a lower electronic state, with the net spin free. The atoms were held in that search, so it can miss a state that is lower only once they have moved. For the states that count it found none more than 0.03 eV lower.", "As the Fermi level rises through the gap, the defect's charge goes from +2 to +1, then 0, then −1, then −3. (+2/+1) lies 0.21 eV above the valence-band top and 9.24 eV below the conduction-band bottom. (+1/0) lies 1.54 eV above the valence-band top and 7.90 eV below the conduction-band bottom. (0/−1) lies 3.33 eV above the valence-band top and 6.12 eV below the conduction-band bottom. (−1/−3) lies 8.59 eV above the valence-band top and 0.85 eV below the conduction-band bottom. It takes more than one electron at once (negative U), and there the charge −2 lies 0.55 eV higher.", "Counting from the valence-band top, the study from r²SCAN's energies, in the same gap, has (+2/+1) at 0.74 eV; (+1/0) at 1.88 eV; (0/−1) at 3.54 eV; (−1/−3) at 8.51 eV.", "At a charge of −1, it has 8 F at 2.51 Å, where Ca had 8 F at 2.35 Å. At a charge of 0, with one unpaired electron and 66% of the atoms' spin on one Ag, it has 8 F at 2.18 to 2.54 Å, where Ca had 8 F at 2.35 Å. At a charge of +1, with two unpaired electrons and 51% of the atoms' spin on one Ag, it has 6 F at 2.13 Å, where Ca had 8 F at 2.35 Å (of which 2 F are now 2.59 Å away). At a charge of −3, it has 7 F at 2.77 to 3.34 Å and 3 Ca at 3.05 Å, where Ca had 8 F at 2.35 Å (of which 1 F is now 3.52 Å away), and lies 1.0 Å off the site, and one F atom has moved 2.0 Å away from the defect's site. At a charge of +2, with three unpaired electrons and 38% of the atoms' spin on one Ag, it has 8 F at 2.17 Å, where Ca had 8 F at 2.35 Å.", "The defect's own relaxation in HSE06 gained 0.70 eV at +3, 0.07 eV at +2, 0.03 eV at +1, 0.01 eV at 0, 0.00 eV at −1, 0.02 eV at −2, 0.03 eV at −3, 0.02 eV at −4 and 0.05 eV at −5.", "At a charge of 0 the defect can capture an electron from the conduction-band bottom, which frees 6.12 eV. Its luminescence isn't settled, since its levels aren't, so these numbers are only for information. The atoms then move, by 3.4 amu^½ Å in mass-weighted distance, and give 2.18 eV to phonons, so the emission peaks at 3.94 eV. Of that relaxation, 0.70 eV is the correction for the cell's size, mostly for the ions' polarisation beyond it. The motion and its forces are only those within the cell. By the forces that set off that motion, the phonons' mean energy is 47 meV, and so the Huang–Rhys factor is 46. That makes the band 0.76 eV wide at half its height in the cold, and 0.89 eV at 300 K. The two states' parabolas cross 1.8 eV up, which is the classical barrier to capture without light. Any error in HSE06's gap passes into these energies.", "At a charge of +1 and −5 at least one starting structure didn't settle, or moved atoms too far out for this cell, and is left out. Where Ag has a partly filled d or f shell, its levels are less sure, since its starting structures and spins come from semilocal functionals, and a hybrid too can misplace such a shell. That near the valence-band top, and at so high a charge, (+2/+1) may not lie in the gap at all, given the error of the correction for the cell's size."], "on DD-RSH-CAM": ["The defect's levels aren't settled, since at a charge of +1 a run didn't finish or didn't settle. The study goes on without counting those runs of the defect, so none of the numbers below is settled.", "Our DFT code then relaxed the perfect cell and eleven of the defect's structures in DD-RSH-CAM, on the same lattice. The perfect cell's atoms hardly moved. The valence-band top is the perfect cell's highest level, moved by DD-RSH-CAM's step from its k-point to the true top, and the gap of 13.3 eV is DD-RSH-CAM's by our DFT code. DD-RSH-CAM's share of exact exchange falls from 100% at short range to 46% at long range, which is the inverse of the crystal's electronic permittivity, and is half way between at 0.3 Å.", "At each structure's end our DFT code searched for a lower electronic state, with the net spin free. The atoms were held in that search, so it can miss a state that is lower only once they have moved. For the states that count it found none more than 0.03 eV lower.", "Counting from the valence-band top, the study from r²SCAN's energies, in HSE06's gap of 9.4 eV, has (+2/+1) at 0.74 eV; (+1/0) at 1.88 eV; (0/−1) at 3.54 eV; (−1/−3) at 8.51 eV. That puts (+2/+1) 8.71 eV, (+1/0) 7.56 eV, (0/−1) 5.90 eV and (−1/−3) 0.93 eV below HSE06's conduction-band bottom.", "At a charge of −1, it has 8 F at 2.53 Å, where Ca had 8 F at 2.35 Å. At a charge of 0, with one unpaired electron and 78% of the atoms' spin on one Ag, it has 8 F at 2.16 to 2.53 Å, where Ca had 8 F at 2.35 Å. At a charge of +1, with two unpaired electrons and 61% of the atoms' spin on one Ag, it has 6 F at 2.07 Å, where Ca had 8 F at 2.35 Å (of which 2 F are now 2.67 Å away). At a charge of −3, it has 7 F at 2.81 to 3.39 Å and 3 Ca at 3.13 Å, where Ca had 8 F at 2.35 Å (of which 1 F is now 3.49 Å away), and lies 0.9 Å off the site, and one F atom has moved 1.9 Å away from the defect's site. At a charge of +2, with three unpaired electrons and 43% of the atoms' spin on one Ag, it has 8 F at 2.11 Å, where Ca had 8 F at 2.35 Å.", "The defect's own relaxation in DD-RSH-CAM gained 2.42 eV at +3, 0.37 eV at +2, 0.23 eV at +1, 0.01 eV at 0, 0.00 eV at −1, 0.06 eV at −2, 0.08 eV at −3, 0.10 eV at −4 and 0.14 eV at −5.", "At a charge of 0 the defect can capture an electron from the conduction-band bottom, which frees 7.43 eV. Its luminescence isn't settled, since its levels aren't, so these numbers are only for information. The atoms then move, by 3.7 amu^½ Å in mass-weighted distance, and give 2.57 eV to phonons, so the emission peaks at 4.86 eV. Of that relaxation, 0.75 eV is the correction for the cell's size, mostly for the ions' polarisation beyond it. The motion and its forces are only those within the cell. By the forces that set off that motion, the phonons' mean energy is 49 meV, and so the Huang–Rhys factor is 52. That makes the band 0.84 eV wide at half its height in the cold, and 0.97 eV at 300 K. The two states' parabolas cross 2.3 eV up, which is the classical barrier to capture without light. Any error in DD-RSH-CAM's gap passes into these energies.", "At a charge of +1 and −5 at least one starting structure didn't settle, or moved atoms too far out for this cell, and is left out. Where Ag has a partly filled d or f shell, its levels are less sure, since its starting structures and spins come from semilocal functionals, and a hybrid too can misplace such a shell. That near the conduction-band bottom, and at so high a charge, (−3/−4) may not lie in the gap at all, given the error of the correction for the cell's size.", "No charge more positive than +3 was calculated, though it may reach one, so a level may be missing, and the formation energy too high."]}, "run_times": ["HSE06 single point, with a search for lower states, in our DFT code, 2 runs (60 atoms): 136 to 194 s each on 8 vCPUs (AMD EPYC, Intel Xeon).", "HSE06 relaxation, with a search for lower states, in our DFT code, 12 runs (60 atoms): 82 to 1,732 s each on 8 vCPUs (AMD EPYC, Intel Xeon).", "HSE06 band edges of the host in our DFT code (3 atoms): 7 s on 16 vCPUs (AMD EPYC).", "DD-RSH-CAM single point, with a search for lower states, in our DFT code, 2 runs (60 atoms): 270 to 415 s each on 8 vCPUs (AMD EPYC, Intel Xeon).", "DD-RSH-CAM relaxation, with a search for lower states, in our DFT code, 13 runs (60 atoms): 139 to 5,407 s each on 8 vCPUs (AMD EPYC, Intel Xeon).", "DD-RSH-CAM band edges of the host in our DFT code (3 atoms): 8 s on 16 vCPUs (AMD EPYC)."]}